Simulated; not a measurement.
{"material": "amorphous Ta₂Zr₂O₉ on Ge₇Sn", "family": "amorphous insulators on silicon, germanium and other cubic channels", "design": {"channel": "Ge7Sn", "host": "Ta", "guest": "Zr", "share": 0.5, "nitrogen": 0}, "what": "one cell of amorphous Ta₂Zr₂O₉", "formula": "Ta16Zr16O72", "method": "Quenched from the melt with the learned potential PET-MAD, which also gave the vibrations, and relaxed with its cell in r²SCAN (our DFT code). The gap with vibrations is from one snapshot, so its difference from the gap at rest is noisy. A gap is at Γ. It passes over one filled level for every 20 anions, and up to as many empty ones that are spread over fewer than ten atoms. The optical permittivity is from r²SCAN in VASP.", "check_against_measurements": {"summary": "This method failed its check, against internal photoemission from one group on 12 channels and photoemission from seven groups on silicon. Between channels, a change in the insulator's conduction edge over the channel's valence edge was 0.68 eV off (root mean square), where 0.5 was allowed and predicting no change gives 0.70. A change of insulator was 0.69 eV off for electrons, against 0.64, and 0.87 for holes, against 0.92. Without silica, both were about twice as far off as predicting no change. Against internal photoemission, the conduction edges of insulators other than silica lay 0.5 eV too low on silicon, on average, and 0.5 eV too high on germanium. Barriers for holes were 0.7 eV too high on average, and Al₂O₃'s and HfO₂'s on silicon 0.9 to 2.3 eV too high. Nine of the alloy channels weren't compared, SiGe among them. The channel's gap, which the barrier for electrons subtracts, is unchecked, as are the density, the permittivity and the bonds.", "properties": {}}, "caveats": ["By our own rule, a cell is partly crystallised if its cations' strongest Bragg peak is over half a perfect crystal's. Glassy ones have 0.15 to 0.4 of it, and some lie between.", "The hybrid's gaps of these glasses can miss those of real films by about 2 eV either way. Silica's is 9.9 eV against a measured 8.9 (Afanas'ev and Stesmans, 2000)."], "quench_ps": 13.8, "partly_crystallised": false, "density_g_cm3": 6.383, "optical_permittivity_zz": 4.323, "gap_ev": {"r2scan": 4.218, "hse06": 5.298, "dielectric_dependent_pbe0": 5.892, "dielectric_dependent_pbe0_with_vibrations": 5.636}, "cations": {"Ta": {"anions_around": 6.0, "median_bond_angstrom": 1.988}, "Zr": {"anions_around": 6.25, "median_bond_angstrom": 2.123}}, "largest_force_left_ev_angstrom": 0.044, "structure_from_learned_potential": {"lattice_angstrom": [[11.268, 0.0, 0.0], [0.0, 11.268, 0.0], [0.0, 0.0, 11.268]], "sites_fractional": [["O", 0.1481, 0.4943, 0.5641], ["O", 0.6293, 0.0937, 0.3221], ["Zr", 0.4605, 0.7574, 0.4843], ["O", 0.7343, 0.3284, 0.9167], ["Ta", 0.1279, 0.7971, 0.5543], ["O", 0.7668, 0.9733, 0.1403], ["O", 0.6427, 0.6854, 0.432], ["O", 0.0525, 0.6027, 0.1164], ["O", 0.9175, 0.7779, 0.5702], ["O", 0.9364, 0.9177, 0.7621], ["O", 0.6063, 0.3609, 0.1131], ["O", 0.7095, 0.8557, 0.594], ["Zr", 0.4671, 0.0461, 0.3765], ["O", 0.0027, 0.035, 0.9783], ["O", 0.9669, 0.0864, 0.2048], ["Zr", 0.921, 0.8995, 0.0758], ["Ta", 0.9621, 0.6439, 0.9785], ["O", 0.483, 0.7888, 0.7252], ["Zr", 0.4936, 0.5887, 0.7604], ["O", 0.0004, 0.25, 0.8974], ["Zr", 0.423, 0.77, 0.1826], ["O", 0.3338, 0.1646, 0.7222], ["Ta", 0.8307, 0.8054, 0.7231], ["Ta", 0.3668, 0.499, 0.306], ["O", 0.0284, 0.8055, 0.946], ["Zr", 0.1396, 0.6885, 0.2466], ["O", 0.1958, 0.2681, 0.3079], ["O", 0.1784, 0.3087, 0.0584], ["O", 0.7943, 0.2177, 0.3972], ["O", 0.5817, 0.6767, 0.1816], ["O", 0.145, 0.9872, 0.4452], ["O", 0.1201, 0.5619, 0.9047], ["O", 0.9245, 0.2426, 0.6136], ["Ta", 0.3028, 0.2196, 0.1869], ["O", 0.1767, 0.1053, 0.1299], ["O", 0.6755, 0.5974, 0.6822], ["Zr", 0.4898, 0.2375, 0.6359], ["Ta", 0.5862, 0.9364, 0.6894], ["O", 0.5156, 0.2304, 0.8298], ["O", 0.9636, 0.4424, 0.7388], ["O", 0.3008, 0.6196, 0.1417], ["Ta", 0.6901, 0.5994, 0.2789], ["Ta", 0.8002, 0.0775, 0.2633], ["O", 0.848, 0.7354, 0.0548], ["Ta", 0.3839, 0.122, 0.8794], ["O", 0.8686, 0.6643, 0.8111], ["O", 0.5427, 0.4779, 0.3259], ["Ta", 0.85, 0.3341, 0.4962], ["O", 0.0991, 0.6932, 0.6793], ["O", 0.6043, 0.0975, 0.6602], ["O", 0.9865, 0.3902, 0.4178], ["O", 0.3998, 0.2013, 0.0301], ["Zr", 0.5359, 0.3613, 0.9507], ["Zr", 0.2408, 0.4829, 0.0275], ["O", 0.2852, 0.7733, 0.5248], ["O", 0.4749, 0.6048, 0.5695], ["O", 0.1852, 0.5205, 0.3187], ["O", 0.0979, 0.1177, 0.7347], ["O", 0.3104, 0.5789, 0.7401], ["Zr", 0.1049, 0.9448, 0.8393], ["O", 0.3216, 0.0576, 0.2713], ["O", 0.0754, 0.7374, 0.405], ["O", 0.0321, 0.8516, 0.2012], ["Zr", 0.2118, 0.0941, 0.5868], ["Ta", 0.0408, 0.2804, 0.7378], ["O", 0.9439, 0.3091, 0.1135], ["O", 0.4759, 0.9843, 0.8349], ["O", 0.3383, 0.4085, 0.4387], ["O", 0.1819, 0.3669, 0.7647], ["O", 0.2431, 0.8203, 0.8593], ["Zr", 0.1481, 0.9818, 0.2671], ["O", 0.8681, 0.4986, 0.9663], ["Ta", 0.044, 0.1928, 0.0518], ["Ta", 0.1563, 0.3859, 0.4382], ["O", 0.4792, 0.8704, 0.3215], ["Ta", 0.1567, 0.5361, 0.7311], ["O", 0.3769, 0.4436, 0.9329], ["Ta", 0.401, 0.8239, 0.8864], ["O", 0.2492, 0.833, 0.2334], ["O", 0.823, 0.6982, 0.2971], ["O", 0.6117, 0.5058, 0.876], ["Zr", 0.8015, 0.8008, 0.4396], ["O", 0.4214, 0.8798, 0.0438], ["O", 0.3901, 0.6623, 0.3428], ["Zr", 0.6184, 0.2921, 0.302], ["O", 0.5056, 0.4124, 0.6772], ["O", 0.3801, 0.1337, 0.5117], ["O", 0.7737, 0.4947, 0.1778], ["O", 0.1473, 0.2563, 0.5528], ["O", 0.3489, 0.397, 0.1709], ["O", 0.8331, 0.961, 0.3822], ["O", 0.4981, 0.9296, 0.5365], ["Ta", 0.7885, 0.3664, 0.0711], ["O", 0.1659, 0.9281, 0.6622], ["O", 0.7456, 0.4592, 0.4082], ["Zr", 0.7832, 0.4868, 0.7896], ["O", 0.7514, 0.3948, 0.6287], ["O", 0.7014, 0.8809, 0.8076], ["O", 0.5761, 0.3011, 0.4849], ["O", 0.4547, 0.226, 0.2779], ["O", 0.4479, 0.6729, 0.9216], ["O", 0.2406, 0.0487, 0.91], ["Zr", 0.6092, 0.4859, 0.5364], ["O", 0.7543, 0.2274, 0.1806]]}, "structure_after_r2scan": {"lattice_angstrom": [[11.073, -0.164, 0.215], [-0.164, 11.151, 0.225], [0.215, 0.225, 11.614]], "sites_fractional": [["O", 0.1388, 0.4874, 0.5528], ["O", 0.619, 0.1006, 0.3136], ["Zr", 0.4572, 0.7582, 0.5056], ["O", 0.7295, 0.3313, 0.9109], ["Ta", 0.1219, 0.7978, 0.5522], ["O", 0.7912, 0.9766, 0.1417], ["O", 0.636, 0.6762, 0.4398], ["O", 0.092, 0.6046, 0.1004], ["O", 0.9259, 0.8112, 0.567], ["O", 0.9467, 0.8979, 0.7684], ["O", 0.6036, 0.3617, 0.095], ["O", 0.7013, 0.8497, 0.6034], ["Zr", 0.4498, 0.0629, 0.3539], ["O", 0.0026, 0.0308, 0.9771], ["O", 0.973, 0.062, 0.2785], ["Zr", 0.9249, 0.8857, 0.0733], ["Ta", 0.9848, 0.6409, 0.9702], ["O", 0.505, 0.7761, 0.8093], ["Zr", 0.4497, 0.5965, 0.7985], ["O", 0.9792, 0.2374, 0.8612], ["Zr", 0.4386, 0.7702, 0.2219], ["O", 0.3401, 0.1344, 0.7045], ["Ta", 0.8296, 0.7908, 0.7212], ["Ta", 0.3746, 0.4927, 0.3056], ["O", 0.0527, 0.8005, 0.9398], ["Zr", 0.1442, 0.6909, 0.2511], ["O", 0.1855, 0.2706, 0.2959], ["O", 0.1846, 0.3292, 0.044], ["O", 0.8044, 0.2256, 0.3637], ["O", 0.5981, 0.6798, 0.2032], ["O", 0.1636, 0.9753, 0.4474], ["O", 0.1181, 0.5447, 0.8916], ["O", 0.8945, 0.2339, 0.6049], ["Ta", 0.2867, 0.2343, 0.1729], ["O", 0.1533, 0.1164, 0.1253], ["O", 0.7562, 0.6246, 0.6643], ["Zr", 0.5005, 0.2353, 0.6175], ["Ta", 0.5907, 0.9372, 0.7084], ["O", 0.4954, 0.239, 0.8095], ["O", 0.9619, 0.4386, 0.7274], ["O", 0.323, 0.6279, 0.1673], ["Ta", 0.7032, 0.5871, 0.2897], ["Ta", 0.8056, 0.0746, 0.2707], ["O", 0.8676, 0.7154, 0.064], ["Ta", 0.3684, 0.1222, 0.8684], ["O", 0.8832, 0.6624, 0.828], ["O", 0.5473, 0.4639, 0.3121], ["Ta", 0.8095, 0.3231, 0.4939], ["O", 0.0828, 0.6802, 0.6689], ["O", 0.6162, 0.0949, 0.6607], ["O", 0.9655, 0.3846, 0.4278], ["O", 0.399, 0.2042, 0.0113], ["Zr", 0.5364, 0.3515, 0.9379], ["Zr", 0.2524, 0.5161, 0.0321], ["O", 0.2794, 0.7507, 0.529], ["O", 0.5084, 0.6441, 0.6302], ["O", 0.1795, 0.5188, 0.3167], ["O", 0.0802, 0.1028, 0.7088], ["O", 0.2974, 0.5696, 0.7225], ["Zr", 0.0971, 0.9625, 0.833], ["O", 0.3135, 0.0633, 0.2436], ["O", 0.0758, 0.7434, 0.4036], ["O", 0.0456, 0.8499, 0.1887], ["Zr", 0.217, 0.0845, 0.5795], ["Ta", 0.0268, 0.2655, 0.7062], ["O", 0.9429, 0.281, 0.0785], ["O", 0.4895, 0.9933, 0.8518], ["O", 0.3271, 0.3958, 0.4292], ["O", 0.1723, 0.3512, 0.7359], ["O", 0.2747, 0.9432, 0.9011], ["Zr", 0.141, 0.9846, 0.2706], ["O", 0.8733, 0.4927, 0.9729], ["Ta", 0.0682, 0.2027, 0.0001], ["Ta", 0.1359, 0.3848, 0.4303], ["O", 0.4772, 0.8796, 0.3555], ["Ta", 0.1383, 0.5211, 0.7173], ["O", 0.3909, 0.4608, 0.9264], ["Ta", 0.4035, 0.8385, 0.9267], ["O", 0.2596, 0.8323, 0.2489], ["O", 0.8329, 0.6941, 0.3096], ["O", 0.6049, 0.5057, 0.8342], ["Zr", 0.7954, 0.7912, 0.4516], ["O", 0.4654, 0.8605, 0.0685], ["O", 0.4048, 0.6469, 0.3675], ["Zr", 0.6222, 0.2896, 0.2781], ["O", 0.4924, 0.4092, 0.6337], ["O", 0.3897, 0.1367, 0.4964], ["O", 0.7699, 0.4599, 0.1993], ["O", 0.1359, 0.2424, 0.5385], ["O", 0.3443, 0.4097, 0.1605], ["O", 0.7751, 0.9462, 0.3822], ["O", 0.4665, 0.9022, 0.6061], ["Ta", 0.7895, 0.358, 0.0624], ["O", 0.1777, 0.9161, 0.6661], ["O", 0.7488, 0.4819, 0.4322], ["Zr", 0.798, 0.489, 0.7926], ["O", 0.7398, 0.3945, 0.6456], ["O", 0.7167, 0.875, 0.8108], ["O", 0.6222, 0.2825, 0.4775], ["O", 0.4462, 0.2362, 0.2603], ["O", 0.3332, 0.6815, 0.9371], ["O", 0.1985, 0.1463, 0.8914], ["Zr", 0.6303, 0.5207, 0.5731], ["O", 0.7454, 0.2123, 0.1617]]}, "run_times": ["r²SCAN and HSE06 on the channel's crystal in our DFT code (8 atoms): 55 s on 16 vCPUs (Intel Xeon).", "melt, quench and vibrations of the glass with PET-MAD, 6 runs (104 atoms): 978 to 2,252 s each on 4 vCPUs (AMD EPYC, Intel Xeon).", "r²SCAN relaxation of the glass in our DFT code, 6 runs (104 atoms): 138 to 628 s each on 16 vCPUs (AMD EPYC, Intel Xeon).", "levels of the glass in our DFT code, once with HSE06 and twice with dielectric-dependent PBE0, 6 runs (104 atoms): 210 to 450 s each on 16 vCPUs (AMD EPYC).", "melt and quench of the insulator on the channel with PET-MAD, 10 runs (234 atoms): 643 to 1,625 s each on 16 vCPUs (AMD EPYC, Intel Xeon).", "r²SCAN relaxation of the stack in our DFT code, 10 runs (234 atoms): 294 to 571 s each on 16 vCPUs (AMD EPYC, Intel Xeon)."]}